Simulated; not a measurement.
{"material": "amorphous SiO₂/largely crystalline HfO₂ with an oxide layer of 50% Mg and 50% Tm, at 3.6×10¹⁴ cations/cm²", "family": "thinner and thicker dipole layers between amorphous silica and largely crystalline hafnia", "design": {"dopant": "Mg", "codopant": "Tm", "share": 50, "cations": 4}, "added_cations_1e14_per_cm2": {"Mg": 1.81, "Tm": 1.81}, "method": "Learned potentials made this structure. NEP89 quenched the two films, and PET-MAD relaxed them, and then, with every mass set to 25 u, melted the middle of the stack at 5000 K, held it at 3200 K for 4.5 ps, cooled it to 1400 K in 9 ps and then to 100 K, and relaxed it. r²SCAN in our DFT code at 500 eV (PAW, Γ point, dipole correction) then relaxed it for up to 12 steps, towards 0.12 eV/Å. Atoms tagged 0 stayed where the potentials put them, and those tagged 2 moved as one body. The undoped stacks' and crystalline oxides' values were calculated beforehand in our DFT code, with the same PAW files. A threshold shift is the vacuum step of a blank, which is the same stack with a layer of HfO₂, less this stack's. The learned potential is poor for open 4f shells, so it melted Lu in place of Tm, and only the DFT relaxation tells the two apart. There Tm is trivalent, with its 4f electrons held in the core, so their levels are left out of the gap. The blank's layer has as many cations as this one. What HSE06 adds to the blank is taken from a blank with eight. No cell was tested for whether bonds still join the silica to the hafnia.", "check_against_measurements": "At this dose the method failed its check. With La, Al and Y, mean shifts from the blank were 0.165 V off, where predicting no shift gives 0.166, though the three came out in the measured order. From the stack with no layer, which wasn't the check's zero, they were 0.05 V off. The measured values were interpolated or scaled from other doses, and the other elements and quantities are unchecked at this one. Measured with Mg alone, in other stacks: −0.2 V (Ritzenthaler et al., ICICDT 2015) and −0.5 V (Sato et al., VLSI Symposium 2008), both at unknown doses. No measured shift was compared for Tm.", "limits": "There is no silicon channel, gate metal or fixed charge, and the layer was put at the interface by hand. The potentials have no explicit long-range electrostatics. PET-MAD's energies favour large dipoles more than r²SCAN's do, so it probably exaggerates differences between layers. The slab's free faces can set its gap. The melt's height is fixed by an assumed volume for each oxide, which the added thickness mostly repeats.", "note": "This is one small glass. Its step scatters from glass to glass by 0.6 to 1.2 V, depending on the layer, so only the mean of many is a prediction. A state's shares are as our DFT code divides it among the atoms, and another division would give other shares.", "caution": "Some of these results are doubtful; see the notes after them.", "zero_of_the_shifts": "The blank only adds HfO₂ to HfO₂, which should shift nothing, yet its vacuum step lies 0.21 ± 0.05 V from that of the stack with no layer, for an unknown cause. So the zero of these shifts is unsure by about that much, and those from the blank were mostly more negative than the measured ones.", "threshold_shift_of_all_cells_V": {"mean": -0.26, "standard_error": 0.084, "cells": 127, "mean_from_the_stack_with_no_layer": -0.047}, "r2SCAN": {"vacuum_step_hafnia_less_silica_eV": -0.035, "slab_gap_eV": 4.089, "highest_filled_state_shares": {"O": 0.94, "Si": 0.0, "Hf": 0.06, "Tm": 0.0, "Mg": 0.0}, "lowest_empty_state_shares": {"O": 0.66, "Si": 0.18, "Hf": 0.05, "Tm": 0.01, "Mg": 0.1}, "threshold_shift_V": -1.956, "largest_force_left_eV_per_angstrom": 0.079, "dopants": {"Mg": {"effective_coordination_number": 3.53, "oxygen_bond_angstrom": 1.999, "share_of_its_oxygens_on_Si": 1.0, "share_of_its_oxygens_on_Hf": 0.0}, "Tm": {"effective_coordination_number": 4.5, "oxygen_bond_angstrom": 2.142, "share_of_its_oxygens_on_Si": 0.8, "share_of_its_oxygens_on_Hf": 0.4}}, "Si_O_Si_bridges": 40, "oxygens_on_one_Si": 16, "O_O_bonds": 0}, "structure_from_the_learned_potentials": {"cell_angstrom": [10.5, 10.5, 28.0], "elements": "O O O Si O O O Si Si Si O O O O Si O O O O O O O O O O Si Si O O O Si Si O Si O O Si O O O Si Si Si O Si O O Si O O O O O O O O Si O Si O O Si Si O Si O Si Si O Si O O O Hf O O Hf O O Hf O O O Hf O O Hf Hf Hf O O Hf Hf O O O Hf Hf O O O O O O O Hf O Hf Hf Hf O O O O O O O Hf O O Hf O O Hf O Hf O O O Hf Hf O Hf O O O O O O O O Hf Hf O Tm O O Mg O O Tm O Mg", "tags": "100111011010110110000010100110101110001000001010011100100010110000110111221221111112122221112211212222122111121212221111221121111111212112222121111111111", "positions_angstrom": [[8.865, 9.648, 12.015], [8.244, 7.063, 5.339], [1.873, 1.411, 7.158], [2.249, 6.813, 11.959], [3.686, 7.322, 12.571], [2.389, 6.462, 10.363], [1.326, 9.439, 7.427], [7.296, 5.902, 11.136], [9.926, 2.764, 9.813], [7.905, 9.722, 8.634], [5.806, 9.633, 15.013], [9.821, 8.393, 6.617], [7.658, 4.324, 14.778], [3.026, 3.888, 10.512], [4.308, 3.884, 6.547], [2.064, 2.876, 13.016], [3.879, 1.506, 11.91], [9.495, 9.501, 8.964], [7.973, 9.884, 5.424], [5.726, 4.216, 5.824], [7.394, 2.097, 5.691], [3.8, 10.243, 7.652], [0.076, 1.319, 15.819], [7.485, 3.846, 7.741], [7.272, 5.672, 9.537], [7.238, 3.66, 6.128], [0.405, 1.994, 6.908], [0.723, 3.122, 10.777], [7.89, 4.707, 12.052], [1.698, 5.361, 7.894], [7.586, 8.784, 11.47], [2.68, 9.256, 8.275], [5.439, 3.226, 10.582], [2.537, 1.274, 12.937], [9.002, 1.756, 10.579], [7.784, 0.582, 7.754], [1.443, 4.853, 6.364], [3.001, 4.612, 5.853], [6.414, 1.75, 12.5], [8.394, 4.509, 5.349], [8.338, 4.94, 8.598], [3.43, 1.327, 7.548], [1.965, 6.646, 8.833], [0.536, 7.417, 8.89], [8.687, 4.54, 13.482], [4.382, 4.26, 8.151], [9.404, 4.272, 9.576], [0.031, 8.687, 8.02], [7.431, 8.528, 7.596], [2.261, 9.636, 9.786], [1.515, 0.519, 11.948], [5.725, 6.618, 14.165], [0.649, 3.451, 6.271], [0.347, 5.81, 5.56], [7.141, 9.536, 10.045], [4.195, 2.248, 6.46], [9.213, 5.822, 5.875], [9.158, 5.789, 7.502], [5.167, 2.617, 12.126], [9.852, 1.128, 6.027], [6.183, 8.601, 12.322], [1.869, 3.83, 11.658], [8.248, 0.815, 6.2], [3.086, 7.684, 8.215], [8.273, 8.459, 6.18], [10.147, 2.132, 8.303], [5.321, 7.231, 12.718], [4.231, 3.447, 9.552], [3.798, 1.894, 9.02], [7.401, 9.814, 15.348], [4.628, 3.693, 13.192], [8.168, 7.272, 11.312], [9.209, 1.04, 20.385], [5.286, 9.877, 21.086], [2.034, 5.625, 15.336], [4.012, 2.734, 22.284], [5.485, 6.197, 20.773], [0.221, 2.487, 18.719], [9.46, 7.857, 19.853], [4.17, 4.238, 18.191], [1.651, 7.06, 18.255], [9.998, 5.583, 18.733], [2.726, 2.746, 15.66], [2.905, 7.76, 22.03], [9.839, 6.868, 16.492], [1.117, 4.41, 20.59], [5.379, 2.664, 20.743], [7.839, 0.997, 21.921], [0.448, 6.406, 20.573], [8.348, 8.662, 14.77], [7.974, 2.276, 17.31], [6.495, 0.916, 18.06], [2.665, 4.413, 21.893], [3.466, 9.714, 22.478], [8.917, 3.737, 20.159], [7.109, 7.073, 19.619], [0.047, 2.608, 20.85], [1.395, 2.092, 17.06], [6.084, 8.145, 21.575], [6.934, 5.985, 22.271], [3.871, 4.317, 20.248], [6.4, 4.383, 20.366], [5.762, 6.173, 11.555], [8.799, 9.518, 21.884], [1.211, 8.355, 21.12], [1.657, 8.935, 17.356], [9.291, 2.982, 13.507], [4.092, 10.363, 15.757], [0.966, 5.632, 17.009], [8.06, 7.619, 21.445], [3.813, 8.647, 16.928], [9.208, 2.667, 22.403], [5.188, 1.131, 16.669], [1.534, 2.743, 22.455], [1.636, 6.168, 22.334], [1.189, 0.751, 20.915], [5.718, 9.63, 18.989], [8.54, 6.925, 18.037], [1.935, 5.245, 12.476], [4.87, 6.054, 18.607], [10.296, 9.847, 20.322], [3.939, 7.787, 20.372], [2.469, 0.382, 17.146], [9.084, 3.732, 18.205], [6.223, 0.054, 22.661], [6.477, 5.64, 15.745], [7.523, 10.069, 16.969], [2.242, 4.094, 17.799], [6.719, 7.363, 16.886], [5.231, 7.944, 18.101], [3.278, 4.24, 14.662], [1.057, 7.824, 12.336], [7.971, 4.311, 21.768], [1.166, 8.638, 15.566], [6.502, 0.936, 20.357], [7.975, 0.762, 14.673], [10.247, 3.847, 16.501], [6.733, 2.75, 22.251], [9.364, 6.043, 21.781], [3.889, 0.938, 20.407], [4.09, 6.025, 22.292], [8.985, 2.31, 15.481], [2.764, 1.133, 22.054], [5.342, 2.684, 18.643], [8.352, 1.253, 12.463], [9.656, 5.747, 13.744], [7.73, 5.139, 17.448], [0.471, 9.426, 11.357], [3.025, 0.482, 14.196], [0.207, 9.753, 18.428], [10.146, 7.685, 14.444], [4.774, 4.674, 16.134], [2.861, 0.757, 10.452]]}, "structure_after_r2SCAN": {"cell_angstrom": [10.5, 10.5, 28.0], "elements": "O O O Si O O O Si Si Si O O O O Si O O O O O O O O O O Si Si O O O Si Si O Si O O Si O O O Si Si Si O Si O O Si O O O O O O O O Si O Si O O Si Si O Si O Si Si O Si O O O Hf O O Hf O O Hf O O O Hf O O Hf Hf Hf O O Hf Hf O O O Hf Hf O O O O O O O Hf O Hf Hf Hf O O O O O O O Hf O O Hf O O Hf O Hf O O O Hf Hf O Hf O O O O O O O O Hf Hf O Tm O O Mg O O Tm O Mg", "tags": "100111011010110110000010100110101110001000001010011100100010110000110111221221111112122221112211212222122111121212221111221121111111212112222121111111111", "positions_angstrom": [[8.92, 9.692, 11.984], [8.244, 7.063, 5.339], [1.873, 1.411, 7.158], [2.294, 6.88, 11.943], [3.724, 7.439, 12.522], [2.404, 6.488, 10.355], [1.326, 9.439, 7.427], [7.301, 5.977, 11.095], [9.979, 2.782, 9.819], [7.905, 9.722, 8.634], [5.902, 9.781, 14.971], [9.821, 8.393, 6.617], [7.735, 4.492, 14.738], [3.063, 3.937, 10.5], [4.308, 3.884, 6.547], [2.104, 2.947, 12.988], [3.976, 1.606, 11.912], [9.495, 9.501, 8.964], [7.973, 9.884, 5.424], [5.726, 4.216, 5.824], [7.394, 2.097, 5.691], [3.8, 10.243, 7.652], [0.187, 1.493, 15.738], [7.485, 3.846, 7.741], [7.277, 5.712, 9.503], [7.238, 3.66, 6.128], [0.405, 1.994, 6.908], [0.746, 3.242, 10.766], [7.892, 4.792, 12.016], [1.698, 5.361, 7.894], [7.632, 8.842, 11.459], [2.68, 9.256, 8.275], [5.489, 3.272, 10.536], [2.619, 1.376, 12.92], [9.137, 1.715, 10.597], [7.784, 0.582, 7.754], [1.443, 4.853, 6.364], [3.001, 4.612, 5.853], [6.496, 1.897, 12.506], [8.394, 4.509, 5.349], [8.338, 4.94, 8.598], [3.43, 1.327, 7.548], [1.965, 6.646, 8.833], [0.536, 7.417, 8.89], [8.732, 4.658, 13.424], [4.382, 4.26, 8.151], [9.383, 4.259, 9.575], [0.031, 8.687, 8.02], [7.431, 8.528, 7.596], [2.278, 9.633, 9.788], [1.652, 0.569, 11.916], [5.753, 6.716, 14.131], [0.649, 3.451, 6.271], [0.347, 5.81, 5.56], [7.14, 9.586, 10.041], [4.195, 2.248, 6.46], [9.213, 5.822, 5.875], [9.158, 5.789, 7.502], [5.238, 2.738, 12.111], [9.852, 1.128, 6.027], [6.226, 8.685, 12.301], [1.914, 3.902, 11.648], [8.248, 0.815, 6.2], [3.086, 7.684, 8.215], [8.273, 8.459, 6.18], [10.147, 2.132, 8.303], [5.356, 7.322, 12.69], [4.244, 3.451, 9.55], [3.798, 1.894, 9.02], [7.49, 9.946, 15.335], [4.679, 3.835, 13.136], [8.19, 7.336, 11.24], [9.293, 1.211, 20.326], [5.369, 10.048, 21.027], [2.1, 5.797, 15.289], [4.096, 2.905, 22.224], [5.568, 6.368, 20.714], [0.305, 2.657, 18.656], [9.535, 8.026, 19.792], [4.25, 4.397, 18.149], [1.714, 7.223, 18.202], [10.067, 5.748, 18.68], [2.803, 2.916, 15.596], [2.989, 7.931, 21.971], [9.903, 6.992, 16.42], [1.201, 4.581, 20.531], [5.462, 2.835, 20.684], [7.923, 1.168, 21.862], [0.531, 6.577, 20.514], [8.426, 8.793, 14.729], [8.068, 2.426, 17.261], [6.588, 1.084, 18.018], [2.749, 4.584, 21.834], [3.55, 9.886, 22.419], [8.997, 3.903, 20.102], [7.174, 7.259, 19.542], [0.13, 2.779, 20.791], [1.486, 2.257, 17.004], [6.168, 8.316, 21.516], [7.017, 6.156, 22.212], [3.955, 4.488, 20.189], [6.483, 4.554, 20.307], [5.775, 6.271, 11.514], [8.883, 9.689, 21.825], [1.294, 8.526, 21.061], [1.745, 9.107, 17.306], [9.34, 3.107, 13.454], [4.194, 10.511, 15.735], [1.044, 5.779, 16.969], [8.144, 7.79, 21.386], [3.898, 8.802, 16.891], [9.292, 2.838, 22.344], [5.3, 1.288, 16.609], [1.618, 2.914, 22.396], [1.719, 6.339, 22.275], [1.273, 0.922, 20.856], [5.787, 9.805, 18.932], [8.62, 7.097, 17.984], [2.024, 5.318, 12.478], [4.946, 6.209, 18.537], [10.38, 10.018, 20.263], [4.022, 7.958, 20.313], [2.56, 0.553, 17.105], [9.158, 3.897, 18.157], [6.306, 0.225, 22.602], [6.554, 5.786, 15.735], [7.613, 10.195, 16.953], [2.325, 4.256, 17.743], [6.791, 7.525, 16.827], [5.319, 8.107, 18.065], [3.367, 4.42, 14.635], [1.107, 7.9, 12.3], [8.055, 4.482, 21.71], [1.237, 8.817, 15.522], [6.586, 1.107, 20.298], [8.089, 0.891, 14.676], [10.313, 4.013, 16.45], [6.816, 2.92, 22.192], [9.447, 6.214, 21.722], [3.972, 1.109, 20.348], [4.174, 6.196, 22.233], [9.084, 2.476, 15.449], [2.848, 1.304, 21.995], [5.435, 2.852, 18.58], [8.417, 1.308, 12.497], [9.721, 5.863, 13.62], [7.801, 5.298, 17.408], [0.538, 9.521, 11.341], [3.113, 0.593, 14.176], [0.285, 9.912, 18.37], [10.233, 7.792, 14.41], [4.848, 4.824, 16.09], [3.106, 0.632, 10.511]]}, "notes_on_the_results": {"known_limit": "Where our DFT code holds a lanthanide's 4f shell in the core, it uses pslibrary's PAW files with an added f projector. That projector was set by agreement with VASP, so a repeat in VASP isn't wholly independent. "}, "run_times": ["melt and quench of 2 cells with the learned potential PET-MAD, 64 runs (153 atoms): 1,889 to 3,567 s each on 4 vCPUs (AMD EPYC, Intel Xeon).", "r²SCAN relaxation in our DFT code, 128 runs (153 atoms): 100 to 646 s each on 16 vCPUs (AMD EPYC, Intel Xeon).", "HSE06 single point in our DFT code, 4 runs (153 atoms): 414 to 759 s each on 16 vCPUs (AMD EPYC)."]}